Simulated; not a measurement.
{"formula": "BaMgO2", "space_group": "P4/nmm", "property": "band gap under pressure", "method": {"name": "r²SCAN, from cells of slightly less and more volume with the shape and atoms relaxed, at 0 K", "program": "dft", "known_error": "In our tests of r²SCAN on nine mostly stiff crystals without moments, the gap's dE/d ln V was on average 1.0 eV from the measured one and its dE/dP 7 meV per GPa, though a soft crystal's error per GPa can be many times that."}, "notes": ["The remaining notes are on the crystal's structure and ground state.", "The gap in r²SCAN is typically 20 to 30% too narrow, by our tests."], "caution": "Some of these results are doubtful; see the notes after them.", "values": {"gap_slope_with_pressure_meV_per_GPa": 12.5, "gap_slope_with_log_volume_eV": -1.24, "least_direct_gap_slope_with_log_volume_eV": -1.04, "hydrostatic_bulk_modulus_GPa": 99.0}, "structure": {"origin_choice": 2, "cell": {"a": 3.935, "c": 7.799}, "sites": [["Ba", "2c", 0.25, 0.25, 0.3227], ["Mg", "2c", 0.25, 0.25, 0.921], ["O", "2a", 0.75, 0.25, 0], ["O", "2c", 0.25, 0.25, 0.6609]], "relaxed_in": "r²SCAN", "starting_structure": "a calculated one from the Alexandria database"}, "ground_state": {"method": "r²SCAN", "program": "dft", "energy_above_hull_meV_per_atom": 35, "band_gap_eV": 3.19, "magnetic_order": "none"}, "notes_on_the_results": {"notes": ["With 2% less and more volume (steps of 0.02 in ln V), and the shape and atoms relaxed, the pressure changes by +2.07 and −1.89 GPa, which is a bulk modulus of 99.0 GPa. Each 1% of volume changes a by 0.28% and c by 0.44%.", "The r²SCAN gap changes by +25 meV when squeezed and by −24 meV when stretched, so dE/d ln V is −1.24 eV and dE/dP is 12.5 meV per GPa.", "The least direct gap changes by +21 meV when squeezed and by −21 meV when stretched, so its dE/d ln V is −1.04 eV and its dE/dP is 10.5 meV per GPa.", "In this method a strain lowers the structure's energy, so it is mechanically unstable, and these results are for it with its symmetry kept."]}, "run_times": {"this_property": ["r²SCAN relaxation in a fixed cell, 5 runs (8 atoms, 294 k-points): from 5 s (1 step) to 11 s (4 steps) on 4 vCPUs (AMD EPYC), summing to 42 s.", "r²SCAN single point with band energies, 3 runs (8 atoms, 64 k-points): from 6 s (bands at 27 k-points) to 7 s (bands at 26 k-points) on 4 vCPUs (AMD EPYC), summing to 19 s.", "Together these used 4.1 vCPU-minutes."]}}